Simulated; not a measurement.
{"material": "amorphous SiO₂/largely crystalline HfO₂ with an oxide layer of Pa", "family": "dipole layers between amorphous silica and largely crystalline hafnia", "design": {"dopant": "Pa", "codopant": null, "share": 50}, "added_cations_1e14_per_cm2": {"Pa": 7.26}, "method": "Learned potentials made this structure. NEP89 quenched the two films, and PET-MAD relaxed them, and then, with every mass set to 25 u, melted the middle of the stack at 5000 K, held it at 3200 K for 4.5 ps, cooled it to 1400 K in 9 ps and then to 100 K, and relaxed it. r²SCAN at 500 eV (PAW, Γ point, dipole correction) then relaxed it for up to 12 steps, towards 0.12 eV/Å. Atoms tagged 0 stayed where the potentials put them, and those tagged 2 moved as one body. The undoped stacks' and crystalline oxides' values were calculated beforehand in the DFT code, with the same PAW files. A threshold shift is the vacuum step of a blank, which is the same stack with a layer of HfO₂, less this stack's.", "check_against_measurements": "This method missed its check: for six elements, differences between mean shifts were 0.32 V off, where 0.25 was allowed and predicting no change gives 0.44. That supports a large change's direction, and not its size. The other quantities are unchecked. No measured shift was compared for Pa.", "limits": "There is no silicon channel, gate metal or fixed charge, and the layer was put at the interface by hand. The potentials have no explicit long-range electrostatics. PET-MAD's energies favour large dipoles more than r²SCAN's do, so it probably exaggerates differences between layers. The slab's free faces can set its gap. The melt's height is fixed by an assumed volume for each oxide, which the added thickness mostly repeats.", "note": "This is one small glass. Its step scatters from glass to glass by 0.6 to 1.2 V, depending on the layer, so only the mean of many is a prediction. A state's shares are as the DFT code divides it among the atoms, and another division would give other shares.", "zero_of_the_shifts": "The blank only adds HfO₂ to HfO₂, which should shift nothing, yet its vacuum step lies 0.26 ± 0.05 V from that of the stack with no layer, for an unknown cause. So the zero of these shifts is unsure by about that much, and those from the blank were mostly more negative than the measured ones.", "threshold_shift_of_all_cells_V": {"mean": -0.263, "standard_error": 0.056, "cells": 127, "mean_from_the_stack_with_no_layer": 0.001}, "r2SCAN": {"vacuum_step_hafnia_less_silica_eV": -1.49, "slab_gap_eV": 2.974, "highest_filled_state_shares": {"Si": 0.0, "O": 0.93, "Hf": 0.05, "Pa": 0.02}, "lowest_empty_state_shares": {"Si": 0.0, "O": 0.11, "Hf": 0.0, "Pa": 0.89}, "threshold_shift_V": -0.343, "largest_force_left_eV_per_angstrom": 0.196, "dopants": {"Pa": {"effective_coordination_number": 5.17, "oxygen_bond_angstrom": 2.158, "share_of_its_oxygens_on_Si": 0.39, "share_of_its_oxygens_on_Hf": 0.39}}, "Si_O_Si_bridges": 40, "oxygens_on_one_Si": 16, "O_O_bonds": 0}, "structure_from_the_learned_potentials": {"cell_angstrom": [10.5, 10.5, 30.0], "elements": "Si O O O O Si O Si O O O O O O O O Si O O O O Si Si O Si Si Si Si O O O O O O O O O Si O O O Si Si O O O Si O Si Si Si Si O O Si O O O O O O O Si Si O O Si Si O Si O O Hf O O O Hf O O Hf O Hf Hf Hf O O O Hf Hf Hf O O O O O O O O O O O Hf O Hf Hf O O O Hf Hf O Hf O Hf O O O O O Hf Hf O O O O O Hf O O O O Hf Hf O Hf O O O O O O O Hf Hf O O Pa O O Pa O Pa Pa Pa O O O O Pa O O Pa O O O O O Pa O O O O", "tags": "1111100110011010000000000111011101111111110010011001101101101011000000012121111111212112121212121221222211211111112122222122211122122111222212221111111111111111111111111111", "positions_angstrom": [[10.129, 1.68, 11.105], [0.294, 7.483, 15.561], [0.18, 7.051, 11.124], [2.724, 7.862, 10.939], [4.123, 0.404, 10.265], [8.188, 0.898, 6.845], [1.486, 5.811, 5.196], [1.311, 2.198, 13.433], [5.472, 6.55, 11.5], [5.612, 6.841, 7.193], [10.018, 4.666, 8.455], [6.68, 4.143, 11.41], [7.275, 2.648, 13.422], [2.063, 1.444, 7.816], [8.652, 9.184, 10.442], [3.98, 1.221, 5.867], [5.26, 0.381, 6.438], [0.76, 6.857, 7.511], [5.217, 0.581, 8.039], [10.128, 4.132, 5.949], [8.543, 2.496, 7.172], [6.962, 6.324, 7.991], [1.515, 7.2, 6.105], [6.756, 0.891, 6.033], [4.861, 9.972, 9.147], [1.723, 6.576, 11.047], [7.3, 2.734, 11.824], [6.599, 2.579, 14.887], [9.312, 0.175, 5.871], [2.416, 3.395, 13.761], [9.266, 8.281, 12.827], [2.202, 5.889, 12.445], [3.102, 7.544, 6.319], [1.619, 10.394, 10.029], [6.403, 1.54, 11.166], [0.915, 2.34, 11.844], [6.218, 9.38, 9.77], [6.486, 7.328, 17.475], [10.358, 1.578, 9.488], [10.005, 0.237, 11.917], [6.568, 5.582, 9.346], [4.944, 1.011, 11.593], [1.259, 4.335, 5.909], [4.125, 8.691, 8.454], [1.741, 5.642, 9.723], [7.865, 5.227, 7.126], [2.407, 1.551, 6.186], [5.88, 7.644, 14.084], [8.799, 9.606, 12.004], [0.943, 5.465, 8.332], [9.067, 4.085, 7.204], [7.7, 9.164, 9.153], [4.701, 1.357, 17.068], [0.387, 9.993, 7.735], [9.472, 6.799, 12.178], [3.336, 7.647, 19.167], [1.448, 0.438, 5.49], [8.804, 2.56, 11.284], [4.622, 4.753, 13.387], [7.754, 7.709, 8.424], [9.286, 0.184, 18.034], [8.077, 10.421, 8.19], [6.71, 5.686, 10.958], [4.05, 3.275, 13.479], [0.643, 8.482, 5.553], [5.111, 9.277, 6.114], [0.287, 9.986, 6.112], [4.492, 8.036, 6.997], [2.027, 2.975, 5.452], [0.948, 0.635, 8.736], [1.867, 4.512, 7.413], [7.02, 8.676, 16.747], [8.295, 9.647, 23.265], [5.935, 9.109, 20.994], [4.414, 9.64, 24.752], [3.938, 3.637, 18.69], [5.957, 0.595, 21.017], [6.358, 7.62, 19.109], [8.367, 9.872, 21.143], [10.471, 4.66, 20.743], [10.047, 4.884, 16.071], [1.44, 8.125, 20.132], [0.46, 0.886, 24.362], [9.347, 0.852, 19.993], [7.18, 0.898, 22.982], [8.131, 6.11, 21.167], [1.748, 4.441, 19.835], [5.712, 0.893, 24.376], [3.067, 7.14, 17.162], [3.052, 6.132, 23.271], [0.543, 10.01, 20.182], [1.605, 9.634, 24.79], [5.534, 5.626, 20.504], [4.414, 6.135, 24.753], [3.184, 6.193, 21.232], [1.607, 6.131, 24.79], [4.407, 0.843, 19.843], [6.86, 6.147, 24.804], [1.61, 2.632, 24.789], [5.026, 6.812, 17.039], [4.464, 4.391, 22.788], [0.463, 7.884, 24.367], [4.461, 0.888, 22.79], [0.462, 4.384, 24.366], [8.434, 4.458, 17.272], [9.09, 8.12, 19.022], [4.418, 2.643, 24.745], [2.201, 1.253, 18.409], [5.46, 2.229, 18.62], [7.833, 8.017, 20.465], [0.401, 2.146, 20.187], [2.205, 0.863, 20.352], [9.179, 4.638, 19.274], [7.229, 4.294, 20.419], [9.707, 0.898, 22.779], [2.957, 2.579, 21.233], [9.712, 7.892, 22.783], [4.465, 7.883, 22.793], [9.665, 9.647, 24.737], [5.711, 4.394, 24.378], [8.298, 6.147, 23.271], [4.151, 2.331, 12.147], [7.183, 7.895, 22.986], [6.86, 2.645, 24.798], [6.857, 9.645, 24.795], [2.95, 6.537, 15.072], [3.878, 4.308, 20.614], [2.679, 8.603, 13.449], [1.934, 0.884, 22.974], [9.666, 6.142, 24.744], [8.395, 2.765, 21.151], [8.296, 2.648, 23.267], [3.05, 9.634, 23.273], [2.884, 9.446, 21.103], [4.678, 7.504, 20.598], [7.752, 6.323, 17.237], [9.709, 4.395, 22.782], [1.938, 7.882, 22.981], [7.182, 4.4, 22.987], [1.934, 4.383, 22.976], [3.046, 9.051, 16.714], [9.668, 2.643, 24.739], [5.713, 7.891, 24.38], [3.05, 2.635, 23.268], [0.428, 6.547, 20.758], [8.962, 9.737, 15.35], [2.4, 9.797, 11.925], [9.972, 5.769, 13.311], [7.277, 3.68, 15.836], [9.822, 8.54, 17.068], [2.081, 0.787, 13.657], [4.172, 6.834, 13.201], [2.988, 0.496, 16.194], [0.977, 5.582, 14.825], [9.827, 2.756, 17.424], [4.64, 10.228, 12.506], [8.137, 6.31, 11.416], [5.637, 2.992, 20.732], [1.693, 3.392, 17.969], [2.09, 2.584, 16.174], [1.089, 7.91, 18.154], [6.615, 9.58, 14.719], [1.995, 5.352, 17.089], [10.485, 2.321, 14.341], [4.964, 2.57, 14.657], [0.777, 10.479, 16.262], [7.172, 1.179, 15.523], [9.551, 1.225, 16.031], [4.764, 10.132, 15.088], [7.082, 1.083, 19.466], [7.536, 10.169, 12.794], [6.882, 3.751, 18.508]]}, "structure_after_r2SCAN": {"cell_angstrom": [10.5, 10.5, 30.0], "elements": "Si O O O O Si O Si O O O O O O O O Si O O O O Si Si O Si Si Si Si O O O O O O O O O Si O O O Si Si O O O Si O Si Si Si Si O O Si O O O O O O O Si Si O O Si Si O Si O O Hf O O O Hf O O Hf O Hf Hf Hf O O O Hf Hf Hf O O O O O O O O O O O Hf O Hf Hf O O O Hf Hf O Hf O Hf O O O O O Hf Hf O O O O O Hf O O O O Hf Hf O Hf O O O O O O O Hf Hf O O Pa O O Pa O Pa Pa Pa O O O O Pa O O Pa O O O O O Pa O O O O", "tags": "1111100110011010000000000111011101111111110010011001101101101011000000012121111111212112121212121221222211211111112122222122211122122111222212221111111111111111111111111111", "positions_angstrom": [[10.027, 1.661, 11.111], [0.337, 7.199, 15.944], [-0.206, 6.327, 10.986], [2.06, 7.85, 10.943], [4.098, 0.317, 10.301], [8.188, 0.898, 6.845], [1.486, 5.811, 5.196], [1.148, 2.031, 13.523], [5.088, 6.352, 11.497], [5.612, 6.841, 7.193], [10.018, 4.666, 8.455], [6.566, 4.107, 11.391], [7.138, 2.631, 13.445], [2.063, 1.444, 7.816], [8.67, 9.137, 10.403], [3.98, 1.221, 5.867], [5.26, 0.381, 6.438], [0.76, 6.857, 7.511], [5.217, 0.581, 8.039], [10.128, 4.132, 5.949], [8.543, 2.496, 7.172], [6.962, 6.324, 7.991], [1.515, 7.2, 6.105], [6.756, 0.891, 6.033], [4.861, 9.972, 9.147], [1.415, 6.35, 11.041], [7.2, 2.718, 11.836], [6.453, 2.234, 14.85], [9.312, 0.175, 5.871], [2.288, 3.178, 13.873], [9.602, 8.185, 12.619], [1.985, 5.703, 12.419], [3.102, 7.544, 6.319], [1.597, 10.426, 10.059], [6.35, 1.45, 11.252], [0.772, 2.295, 11.945], [6.221, 9.382, 9.768], [5.947, 6.862, 17.538], [10.329, 1.564, 9.504], [9.842, 0.243, 11.94], [6.538, 5.647, 9.382], [4.89, 0.902, 11.648], [1.259, 4.335, 5.909], [4.125, 8.691, 8.454], [1.791, 5.566, 9.69], [7.865, 5.227, 7.126], [2.407, 1.551, 6.186], [5.646, 7.292, 14.084], [8.807, 9.458, 11.98], [0.943, 5.465, 8.332], [9.067, 4.085, 7.204], [7.698, 9.157, 9.136], [4.586, 0.859, 17.141], [0.387, 9.993, 7.735], [9.263, 6.63, 12.19], [3.002, 7.184, 19.29], [1.448, 0.438, 5.49], [8.705, 2.564, 11.285], [4.501, 4.519, 13.495], [7.754, 7.709, 8.424], [9.143, 0.027, 18.188], [8.077, 10.421, 8.19], [6.465, 5.675, 11.001], [3.902, 3.053, 13.565], [0.643, 8.482, 5.553], [5.111, 9.277, 6.114], [0.287, 9.986, 6.112], [4.492, 8.036, 6.997], [2.027, 2.975, 5.452], [0.948, 0.635, 8.736], [1.867, 4.512, 7.413], [6.385, 8.176, 16.703], [7.988, 9.143, 23.361], [5.66, 8.616, 21.127], [4.107, 9.136, 24.848], [3.693, 3.124, 18.791], [5.627, 0.089, 21.15], [5.932, 7.215, 19.169], [8.116, 9.336, 21.24], [10.218, 3.996, 20.852], [9.507, 4.867, 16.11], [1.21, 7.498, 20.462], [0.153, 0.382, 24.458], [9.071, 0.404, 20.206], [6.873, 0.394, 23.078], [7.738, 5.68, 21.236], [1.511, 3.946, 19.879], [5.405, 0.389, 24.472], [2.528, 6.767, 17.269], [2.745, 5.627, 23.367], [0.287, 9.485, 20.275], [1.298, 9.129, 24.886], [5.191, 5.122, 20.551], [4.107, 5.631, 24.849], [2.84, 5.747, 21.319], [1.3, 5.626, 24.886], [4.116, 0.335, 19.938], [6.552, 5.643, 24.9], [1.302, 2.128, 24.885], [4.463, 6.369, 17.16], [4.157, 3.887, 22.884], [0.155, 7.38, 24.463], [4.153, 0.384, 22.886], [0.154, 3.879, 24.462], [8.171, 4.125, 17.447], [8.627, 7.762, 18.886], [4.11, 2.139, 24.841], [1.963, 0.78, 18.467], [5.228, 1.724, 18.739], [7.519, 7.562, 20.442], [0.145, 1.699, 20.348], [1.962, 0.344, 20.414], [8.901, 4.176, 19.406], [6.912, 3.835, 20.538], [9.4, 0.394, 22.874], [2.67, 2.065, 21.326], [9.405, 7.388, 22.879], [4.158, 7.379, 22.889], [9.358, 9.143, 24.832], [5.404, 3.889, 24.474], [7.99, 5.643, 23.367], [4.024, 2.179, 12.194], [6.875, 7.391, 23.081], [6.553, 2.14, 24.894], [6.55, 9.14, 24.891], [2.584, 6.192, 15.082], [3.567, 3.816, 20.709], [2.669, 8.444, 13.398], [1.626, 0.379, 23.07], [9.359, 5.637, 24.84], [8.148, 2.284, 21.238], [7.988, 2.144, 23.363], [2.743, 9.13, 23.369], [2.637, 8.95, 21.24], [4.385, 7.034, 20.677], [7.075, 5.724, 17.36], [9.402, 3.891, 22.878], [1.631, 7.378, 23.077], [6.875, 3.896, 23.083], [1.627, 3.879, 23.072], [2.499, 8.714, 16.902], [9.361, 2.139, 24.834], [5.406, 7.386, 24.476], [2.743, 2.131, 23.364], [0.123, 5.916, 20.97], [8.643, 9.384, 15.765], [2.334, 9.699, 11.925], [9.658, 5.719, 13.461], [7.294, 2.98, 16.014], [9.917, 8.513, 17.342], [1.876, 0.588, 13.695], [3.867, 6.521, 13.294], [2.883, 0.086, 16.17], [0.586, 5.3, 14.988], [9.777, 2.547, 17.34], [4.597, 10.136, 12.575], [7.746, 6.449, 11.665], [5.355, 2.499, 20.852], [1.546, 2.899, 18.02], [2.186, 2.16, 16.257], [0.741, 7.312, 18.508], [6.414, 9.11, 14.761], [1.586, 4.871, 17.078], [10.36, 2.212, 14.483], [4.823, 2.302, 14.714], [0.438, 10.373, 16.233], [6.944, 0.725, 15.216], [9.227, 1.013, 16.044], [4.477, 9.691, 15.14], [6.8, 0.557, 19.63], [7.507, 9.67, 12.884], [6.636, 3.222, 18.637]]}, "run_times": ["melt and quench of 2 cells with the learned potential PET-MAD, 64 runs (172 atoms): 2,159 to 5,336 s each on 4 vCPUs (AMD EPYC, Intel Xeon).", "r²SCAN relaxation, 128 runs (172 atoms): 265 to 5,356 s each on 16 vCPUs (AMD EPYC, Intel Xeon).", "HSE06 single point, 4 runs (172 atoms): 489 to 1,378 s each on 16 vCPUs (AMD EPYC, Intel Xeon)."]}